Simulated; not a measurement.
{"formula": "Sr2NiSn6", "space_group": "P-3m1", "property": "Bader charges", "method": {"name": "r²SCAN, with Bader's analysis of the density", "program": "our DFT code", "known_error": "In our tests on over 100 crystals, our DFT code's and VASP's mean charges of an element differed by 0.01 e in the median, and by about 0.3 e at most, in perchlorates, where our DFT code's match a calculation with all the electrons."}, "notes": ["A Bader charge is not an oxidation state: in a salt it's usually smaller, and in an alloy it also counts how the atoms share the space.", "Our own script averages the atoms' charges, and gives any maximum of the density on a bond between two like atoms of a non-metal or metalloid to those atoms.", "Electrons between the atoms, as in an electride, count as an atom's unless the density has a maximum there.", "The values leave out spin–orbit coupling.", "The remaining notes are on the crystal's structure and ground state.", "r²SCAN puts grey tin, the reference for Sn, about 0.1 eV per atom too far below white tin, the metal (against the real difference in Mehl et al., arXiv:2010.07168). So a metal's formation energy can be about 0.1 eV too high for each Sn atom, as our fit to measured intermetallics also finds, with a wide scatter. That changes its energy above the hull only where elemental Sn is a competing phase."], "values": {"mean_charges_e": {"Sr": 1.35, "Ni": -0.47, "Sn": -0.37}, "mean_basin_volumes_Å3": {"Sr": 20.1, "Ni": 16.2, "Sn": 30.3}}, "structure": {"cell": {"a": 6.814, "c": 5.917}, "sites": [["Sr", "2d", "1/3", "2/3", 0.1772], ["Ni", "1a", 0, 0, 0], ["Sn", "6i", 0.1645, 0.8355, 0.7007]], "relaxed_in": "r²SCAN", "starting_structure": "a calculated one from the Alexandria database"}, "ground_state": {"method": "r²SCAN", "program": "our DFT code", "energy_above_hull_meV_per_atom": 61, "magnetic_order": "none"}, "run_times": {"this_property": ["Our DFT code, r²SCAN single point with Bader charges (9 atoms, 486 k-points): 32 s on 4 vCPUs (AMD EPYC)."]}}